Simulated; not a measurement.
{"formula": "Sr3Ag2In3", "space_group": "Cmcm", "property": "orbital make-up of the electronic states", "method": {"name": "r²SCAN, with Löwdin's projections of the states", "program": "our DFT code", "known_error": "In our tests on 61 crystals, our DFT code and VASP agreed within 0.05 eV on a centre and 1 point on a share nine times in ten, but another choice of orbitals often changes a share by 10 to 60% of itself, and typically moves a centre by 0.1 eV, or by 0.3 for an early metal's d and 0.7 for a metal's p."}, "notes": ["Our DFT code projects the states on free atoms' orbitals, made orthogonal by Löwdin's method, and our own script averages over energy, so counts and shares are approximate.", "A shell's centre is the mean energy of the middle 80% of its filled states, over all its element's atoms, and its marks are the means around their 10% and 90% points. Its count includes its share of the bonds, so a formally empty shell has one too.", "Energies are from the Fermi level, and states are counted down to −12 eV, or −17 for In 5s and In 5p. A shell may have gaps between its marks, so its centre is a mean and needn't be a level. Weight in a distant band can pull a mark far out, and the centre too.", "Densities of states are of both spins, and are converged to about 5%, except beside narrow peaks and in dips. Those at the Fermi level are averaged over about 0.1 eV, so beside a steep edge they take in its tail.", "The rest of the states lies in shells that aren't named, such as most elements' outer s, or in no orbital, as between the atoms. Most metals' empty p shells aren't projected on, so their neighbours' counts and shares take in part of that weight.", "The empty d shell of Sr is projected on for the shares, and not for the counts.", "The d shell of Sr is wide enough to take in part of the neighbours' states, so its weight at the Fermi level can be too high.", "These states are calculated without spin–orbit coupling, which would split In 5p."], "structure": {"cell": {"a": 4.992, "b": 11.383, "c": 16.654}, "sites": [["Sr", "4c", 0, 0.1237, 0.25], ["Sr", "8f", 0, 0.4099, 0.1079], ["Ag", "8f", 0, 0.2948, 0.5995], ["In", "4c", 0, 0.8259, 0.25], ["In", "8f", 0, 0.1205, 0.0388]], "relaxed_in": "r²SCAN", "starting_structure": "a calculated one from the Alexandria database"}, "values": {"filled_shells": {"Ag 4d": {"electrons_per_atom": 9.8, "centre_eV": -4.94, "lower_mark_eV": -5.4, "upper_mark_eV": -4.5}, "In 5s": {"electrons_per_atom": 1.5, "centre_eV": -5.39, "lower_mark_eV": -7.0, "upper_mark_eV": -2.0}, "In 5p": {"electrons_per_atom": 2.8, "centre_eV": -1.57, "lower_mark_eV": -4.6, "upper_mark_eV": -0.3}}, "states_at_the_fermi_level_per_eV_per_atom": 0.66, "mean_states_per_eV_per_atom_in_ranges_from_the_fermi_level": {"−1.5 to 0 eV": 0.54, "−0.3 to 0 eV": 0.55, "0 to 0.3 eV": 0.72, "0 to 1.5 eV": 0.49}, "shares_at_the_fermi_level_percent": {"In 5p": 54, "Sr 4d": 34, "Ag 4d": 2, "In 5s": 2, "the rest": 8}, "states_at_the_fermi_level_per_eV_per_atom_of_its_element": {"Sr 4d": 0.6, "Ag 4d": 0.063, "In 5s": 0.034, "In 5p": 0.94}}, "ground_state": {"method": "r²SCAN", "program": "our DFT code", "energy_above_hull_meV_per_atom": 37, "magnetic_order": "none"}, "notes_on_the_results": {"notes": ["Within 1.5 eV of the Fermi level the density of states, per eV and atom and averaged over about 0.1 eV, is highest (0.86) at the upper end of that range. Within 1.5 eV of the Fermi level it is lowest (0.22) at +1.20 eV."]}, "run_times": {"this_property": ["Our DFT code, r²SCAN single point with density of states, 2 runs (16 atoms, 192 k-points, 784-point k-mesh for the density of states): 86 to 91 s each on 16 vCPUs (AMD EPYC).", "Of these, the runs added for the analysis of the shells (methods run: r²SCAN) used 24 vCPU-minutes.", "Of these, the runs added for the analysis of the Fermi level (methods run: r²SCAN) used 23 vCPU-minutes.", "A calculation may also rest on runs that weren't added for it."]}}